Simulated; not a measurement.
{"formula": "AlSiP", "space_group": "P3m1", "property": "phonon spectrum", "method": {"name": "harmonic phonons by finite displacements in r²SCAN", "program": "The DFT code for the forces and phonopy 4.13 for the interpolation, with our own scripts for the force constants and sums", "known_error": "In our tests of r²SCAN on insulators without moments, the highest optical frequency at Γ, without any longitudinal shift, was typically 1.3% from the measured one (91 crystals) and the entropy at 298 K 1.2% (62), with nine in ten within about 6 and 4%, but one soft polar mode was 30% too low."}, "notes": ["The force constants are from frozen waves at 8 distinct wavevectors, on a superlattice that is at least 15 Å across.", "The LO–TO splitting is from Born charges and ε∞ found by perturbation theory with r²SCAN.", "The optical frequencies at Γ are without the shift of the longitudinal modes.", "The sums over the modes are given whether or not the crystal survives to each temperature, and leave out anharmonicity and thermal expansion.", "An instability between the calculated wavevectors could be missed, as could a weak one to a uniform strain.", "The Debye temperature is that of a Debye spectrum with the same mean frequency, and can lie far from the usual one, which rests on the sound waves.", "The dispersion's lines are in the reciprocal axes of the conventional cell, and run from Γ up to the wave that doubles the primitive cell. A point with * is interpolated, which is least sure for the lowest branches, and can make a real mode imaginary. At ζ = 0 the longitudinal modes have their shift for that direction.", "The remaining notes are on the crystal's structure and ground state.", "The gap in r²SCAN is typically 20 to 30% too narrow, by our tests."], "structure": {"cell": {"a": 3.865, "c": 9.527}, "sites": [["Al", "1a", 0, 0, 0], ["Al", "1b", "1/3", "2/3", 0.3331], ["Si", "1a", 0, 0, 0.7401], ["Si", "1c", "2/3", "1/3", 0.6586], ["P", "1b", "1/3", "2/3", 0.0863], ["P", "1c", "2/3", "1/3", 0.4181]], "relaxed_in": "r²SCAN", "starting_structure": "a calculated one from the Alexandria database"}, "values": {"has_imaginary_modes": false, "highest_frequency_cm-1": 504, "optical_frequencies_at_gamma_cm-1": [100, 100, 107, 107, 270, 296, 420, 420, 436, 436, 443, 452, 475, 499, 499], "highest_longitudinal_frequency_at_gamma_cm-1": 504, "frequencies_at_zone_boundary_cm-1": {"A": [67, 67, 74, 74, 112, 112, 146, 161, 361, 406, 421, 421, 435, 435, 485, 496, 498, 498], "L": [113, 113, 147, 153, 185, 190, 321, 335, 359, 398, 403, 407, 411, 422, 437, 439, 463, 467], "M": [131, 134, 152, 153, 169, 176, 311, 325, 374, 396, 401, 408, 415, 421, 428, 447, 465, 465]}, "dispersion_cm-1": {"(ζ, 0, 0)": {"ζ = 0": [0, 0, 0, 100, 101, 107, 107, 270, 296, 421, 423, 436, 443, 452, 462, 475, 499, 504], "ζ = 1/8*": [54, 55, 106, 113, 119, 137, 147, 265, 287, 417, 420, 433, 439, 444, 460, 469, 491, 500], "ζ = 1/4": [98, 103, 132, 143, 173, 191, 203, 273, 290, 405, 411, 425, 426, 442, 451, 460, 475, 488], "ζ = 3/8*": [122, 139, 143, 154, 162, 191, 270, 315, 340, 387, 408, 420, 422, 428, 438, 450, 466, 471], "ζ = 1/2": [131, 134, 152, 153, 169, 176, 311, 325, 374, 396, 401, 408, 415, 421, 428, 447, 465, 465]}, "(ζ, ζ, 0)": {"ζ = 0": [0, 0, 0, 100, 101, 107, 107, 270, 296, 421, 423, 436, 443, 452, 462, 475, 499, 504], "ζ = 1/6*": [101, 143, 154, 164, 179, 186, 212, 280, 291, 403, 411, 416, 429, 438, 447, 452, 474, 477], "ζ = 1/4": [134, 156, 163, 191, 201, 211, 275, 317, 325, 384, 386, 404, 420, 430, 431, 445, 455, 471], "ζ = 1/3*": [147, 149, 160, 209, 215, 227, 320, 324, 332, 366, 367, 373, 423, 424, 427, 447, 450, 473], "ζ = 1/2": [131, 134, 152, 153, 169, 176, 311, 325, 374, 396, 401, 408, 415, 421, 428, 447, 465, 465]}, "(0, 0, ζ)": {"ζ = 0": [0, 0, 0, 100, 100, 107, 107, 270, 297, 421, 421, 436, 436, 443, 460, 499, 499, 504], "ζ = 1/8*": [20, 20, 39, 98, 98, 108, 108, 252, 313, 421, 421, 436, 436, 436, 466, 499, 499, 503], "ζ = 1/4*": [38, 38, 78, 91, 91, 110, 110, 222, 335, 421, 421, 424, 436, 436, 474, 499, 499, 501], "ζ = 3/8*": [55, 55, 82, 82, 111, 111, 116, 189, 353, 412, 421, 421, 436, 436, 482, 498, 498, 498], "ζ = 1/2": [67, 67, 74, 74, 112, 112, 146, 161, 361, 406, 421, 421, 435, 435, 485, 496, 498, 498]}}, "density_of_states": {"bin_width_cm-1": 40, "percent_of_modes": [0, 1, 5, 14, 11, 4, 3, 6, 5, 7, 23, 17, 3]}, "mean_frequency_cm-1": 316, "mean_frequency_by_element_cm-1": {"Al": 309, "Si": 331, "P": 307}, "debye_temperature_of_the_mean_frequency_K": 606, "widest_gap_cm-1": 0, "zero_point_energy_meV_per_atom": 58.7, "vibrational_free_energy_meV_per_atom": {"50 K": 59, "100 K": 57, "200 K": 49, "298 K": 32, "600 K": -57, "1000 K": -231}, "vibrational_entropy_J_per_K_mol_atoms": {"50 K": 0.9, "100 K": 4.2, "200 K": 12.6, "298 K": 19.9, "600 K": 35.4, "1000 K": 47.8}, "isochoric_heat_capacity_J_per_K_mol_atoms": {"50 K": 2.5, "100 K": 7.9, "200 K": 16.3, "298 K": 20.2, "600 K": 23.6, "1000 K": 24.4}, "isochoric_specific_heat_at_298_K_J_per_g_K": 0.705, "mean_on_site_force_constant_N_per_m": {"Al": 178, "Si": 212, "P": 202}, "rms_displacement_along_one_axis_at_298_K_Å": {"Al": 0.084, "Si": 0.078, "P": 0.079}, "rms_displacement_along_one_axis_at_0_K_Å": {"Al": 0.051, "Si": 0.049, "P": 0.048}, "rms_displacement_by_axis_at_298_K_Å": {"Al": {"c": 0.082, "perpendicular to c": 0.085}, "Si": {"c": 0.079, "perpendicular to c": 0.078}, "P": {"c": 0.079, "perpendicular to c": 0.08}}}, "ground_state": {"method": "r²SCAN", "program": "dft", "energy_above_hull_meV_per_atom": 58, "magnetic_order": "none"}, "notes_on_the_results": {"notes": ["The zone's boundary is listed only where a wave doubles the cell. The softest mode there has 50% of its kinetic energy on Si, 27% on P and 22% on Al, and moves the atoms mostly perpendicular to c.", "The spectrum has no gap wider than 6 cm⁻¹."]}, "run_times": {"this_property": ["r²SCAN single point, 13 runs (6 atoms, 256 k-points): 9 to 17 s each on 4 vCPUs (AMD EPYC), summing to 3.2 min.", "r²SCAN single point, 74 runs: from 9 s (12 atoms, 128 k-points) to 28 s (24 atoms, 64 k-points) on 16 vCPUs (AMD EPYC), summing to 17 min.", "r²SCAN DFPT permittivity and Born charges with their ground state (6 atoms, 144 k-points, 576-point k-mesh for the density and further k-points of its own for the field's response): 49 s on 4 vCPUs (AMD EPYC).", "phonopy, phonon spectrum and thermal properties from given force constants (6 atoms): 2 s on 4 vCPUs (Intel Xeon).", "phonopy, phonon density of states from given force constants (6 atoms): 1 s on 4 vCPUs (Intel Xeon).", "phonopy, phonon dispersion from given force constants (6 atoms): 1 s on 4 vCPUs (Intel Xeon).", "Together these used 4.9 vCPU-hours."]}}